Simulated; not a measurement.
{"formula": "YP5O14", "space_group": "C2/c", "property": "point defect", "of": {"defect": "N on O's site", "site": ["O", "8f", 0.2441, 0.2375, 0.636]}, "method": {"name": "HSE06 supercell at one k-point, with the atoms held where r²SCAN left them after a search in PBEsol, and corrected for its size", "program": "VASP 6.6.1, with our DFT code for the band gap and the permittivities, and pydefect 0.10.1 for the correction"}, "notes": ["Charges from +1 to −1 were calculated, in a supercell of 80 atoms whose images lie 9.1 Å apart. There, at one mean-value k-point, away from Γ, VASP relaxed eleven defect structures with PBEsol, and then, with r²SCAN, the best at each charge that the defect held. A relaxation stops, often at its first step in the second functional, once it is predicted to gain under 4 meV more in the first or 8 meV in the second, and that gain is counted. One that runs out of steps may have up to 50 meV left. The size correction (after Kumagai and Oba) uses a static permittivity of 5.6 to 6.1 by axis. Of three sites it is on the one that is lowest at a charge of −1, by 1.94 and 2.11 eV in PBEsol. Its other charges were started only there, and on another site its levels may differ. Of the 14 sites that O has, only three were calculated.", "Only the nearest neighbours are listed, so longer bonds may be left out.", "The remaining notes are on the crystal's structure and ground state.", "The gap in r²SCAN is typically 20 to 30% too narrow, by our tests."], "caution": "Some of these results are doubtful; see the notes after them.", "structure": {"cell": {"a": 12.919, "b": 12.791, "c": 12.467, "beta": 91.43}, "sites": [["Y", "4e", 0, 0.0201, 0.25], ["Y", "4e", 0, 0.4684, 0.25], ["P", "8f", 0.0239, 0.3486, 0.5336], ["P", "8f", 0.146, 0.034, 0.9996], ["P", "8f", 0.1488, 0.1683, 0.6029], ["P", "8f", 0.1779, 0.2483, 0.2605], ["P", "8f", 0.1823, 0.3632, 0.8906], ["O", "8f", 0.0239, 0.3983, 0.4273], ["O", "8f", 0.0602, 0.4028, 0.6327], ["O", "8f", 0.0769, 0.0655, 0.087], ["O", "8f", 0.0855, 0.2393, 0.5223], ["O", "8f", 0.0899, 0.1287, 0.693], ["O", "8f", 0.0918, 0.3019, 0.9437], ["O", "8f", 0.113, 0.038, 0.8863], ["O", "8f", 0.1161, 0.1549, 0.2844], ["O", "8f", 0.1291, 0.3491, 0.2322], ["O", "8f", 0.1527, 0.4516, 0.8219], ["O", "8f", 0.1935, 0.0822, 0.5273], ["O", "8f", 0.2419, 0.2731, 0.8348], ["O", "8f", 0.2441, 0.2375, 0.636], ["O", "8f", 0.2496, 0.3966, 0.9916]], "relaxed_in": "r²SCAN", "starting_structure": "a calculated one from the Materials Project"}, "values": {"host_band_gap_eV": 7.5, "stable_charges": [0, -1], "transition_levels": [{"charges": "0/-1", "above_valence_band_eV": 2.02, "below_conduction_band_eV": 5.48}]}, "ground_state": {"method": "r²SCAN", "program": "our DFT code", "energy_above_hull_meV_per_atom": 0, "magnetic_order": "none"}, "notes_on_the_results": {"notes": ["VASP then ran HSE06 on three of the defect's structures and on the perfect cell, with the atoms held. Those are the states that were stable in r²SCAN or might become so, and the hybrid hasn't tested any other charge. The valence-band top is the perfect cell's highest level, moved by r²SCAN's step from its k-point to the true top, and the gap of 7.5 eV is HSE06's by our DFT code.", "As the Fermi level rises through the gap, the defect's charge goes from 0 to −1. (0/−1) lies 2.02 eV above the valence-band top and 5.48 eV below the conduction-band bottom. No positive state was found to be stable in the gap.", "Counting from the valence-band top, the study from r²SCAN's energies, in the same gap, has (0/−1) at 2.18 eV.", "At a charge of −1, it has 2 P at 1.54 to 1.58 Å, where O had 2 P at 1.56 to 1.63 Å. At a charge of 0, with one unpaired electron and 57% of the atoms' spin on one N, it has 2 P at 1.61 Å, where O had 2 P at 1.56 to 1.63 Å.", "At a charge of 0, HSE06 leaves a force of 0.9 eV/Å, net of any in the perfect cell, on an atom, so that state might gain up to some tenths of an eV by relaxing.", "HSE06 often makes so wide a gap too narrow, by a few tenths of an eV or, in the widest, by over 2 eV, so levels may lie further from one edge or both than is given, and one just inside the true gap may be missed."], "on_the_method": {"known_error": "Only two deep acceptors' levels were checked, which were 0.06 and 0.13 eV deeper than measured."}}, "run_times": {"this_property": ["Our DFT code, r²SCAN single point (80 atoms, 12 k-points): 15 s on 16 vCPUs (AMD EPYC).", "Our DFT code, HSE06 single point with band energies (80 atoms, 9 k-points, bands at 1 k-point): 5.8 min on 32 vCPUs (AMD EPYC).", "Our DFT code, r²SCAN single point with band energies (80 atoms, 30 k-points, bands at 4 k-points): 22 s on 16 vCPUs (AMD EPYC).", "Our DFT code, r²SCAN DFPT Γ-point phonons, permittivity and Born charges with their ground state (80 atoms, 12 k-points, further k-points of its own for the field's response): 7.9 min on 16 vCPUs (AMD EPYC).", "pydefect, finite-size charge corrections, 12 runs: 2 to 3 s each on 4 vCPUs, summing to 27 s.", "Its runs, timed or not, include those on the perfect crystal, and the semilocal search for the defect's structures."]}}